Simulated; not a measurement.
{"formula": "TiPd5Sb", "space_group": "P4/mmm", "property": "electric field gradients and quadrupole couplings", "method": {"name": "r²SCAN", "program": "our DFT code", "known_error": "In our tests on 74 crystals, 83 quadrupole couplings of various elements lay typically 10% from the measured ones, and within 25% four times in five, though small ones can be far off."}, "notes": ["The gradients are for atoms at rest. Vzz is the tensor's principal value of largest size. A coupling is the size of eQVzz/h, for the isotope's tabulated quadrupole moment Q (Stone, IAEA, INDC(NDS)-0833, 2021). A site's number counts its element's sites in the structure's order.", "Spin–orbit coupling is left out, which can move the gradients at and beside Sb. In our tests it moved some heavy elements' by next to nothing, and Bi's in Bi₂Se₃ by over half."], "caution": "Some of these results are doubtful; see the notes after them.", "values": {"sites": {"Ti": {"Vzz_1e21_V_per_m2": -0.17, "asymmetry": 0.0, "isotope": "49Ti", "quadrupole_coupling_size_MHz": 1.04, "highest_NQR_line_MHz": 0.222}, "Pd1": {"Vzz_1e21_V_per_m2": -5.73, "asymmetry": 0.0, "isotope": "105Pd", "quadrupole_coupling_size_MHz": 91.5, "highest_NQR_line_MHz": 27.5}, "Pd2": {"Vzz_1e21_V_per_m2": -4.5, "asymmetry": 0.27, "isotope": "105Pd", "quadrupole_coupling_size_MHz": 71.9, "highest_NQR_line_MHz": 21.3}, "Sb": {"Vzz_1e21_V_per_m2": -1.32, "asymmetry": 0.0, "Vzz_axis": "along c", "isotope": "121Sb", "quadrupole_coupling_size_MHz": 17.3, "highest_NQR_line_MHz": 5.18}}}, "structure": {"cell": {"a": 3.953, "c": 7.493}, "sites": [["Ti", "1a", 0, 0, 0], ["Pd", "1c", 0.5, 0.5, 0], ["Pd", "4i", 0, 0.5, 0.2538], ["Sb", "1d", 0.5, 0.5, 0.5]], "relaxed_in": "r²SCAN", "starting_structure": "a calculated one from the Alexandria database"}, "ground_state": {"method": "r²SCAN", "program": "our DFT code", "energy_above_hull_meV_per_atom": 31, "magnetic_order": "none"}, "notes_on_the_results": {"notes": ["By Löwdin's projections, Sb's p orbital along the axis of Vzz holds 1.13 electrons, and the two across it 1.15 each on average. These counts move charge from anions to cations, so they compare only between sites with like neighbours, and to about 0.03 electron. In our tests an imbalance of under 0.2 electron followed the gradient poorly.", "The gradient at Pd1 and Pd2 is what is left of large parts that cancel. In our repeats of gradients over 0.3 × 10²¹ V/m² that passed our other checks, our DFT code's and VASP's sizes differed by over a quarter at 3 of 36 sites of Pd and 12 of 55 of Pt.", "At Ti, Pd1 and Pd2, a coarser mesh of k-points may change the gradient by up to a quarter, or by 0.04 × 10²¹ V/m² where it is small."]}, "run_times": {"this_property": ["Our DFT code, r²SCAN single point with electric field gradients (7 atoms, 3,388 k-points): 14 s on 16 vCPUs (AMD EPYC).", "Our DFT code, r²SCAN single point with electric field gradients (7 atoms, 1,536 k-points): 23 s on 4 vCPUs (AMD EPYC).", "Our DFT code, r²SCAN single point (7 atoms, 810 k-points): 21 s on 4 vCPUs (AMD EPYC).", "Together these used 6.7 vCPU-minutes."]}}